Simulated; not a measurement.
{"formula": "Tl3In3CrBr8", "space_group": "C2/m", "property": "band gap", "method": {"name": "HSE06, without phonons or spin–orbit coupling, but for the values that name the coupling", "program": "dft", "known_error": "In our tests on 44 magnetic insulators of 3d metals, HSE06 missed the measured gap, mostly an edge of absorption, by 0.7 eV on average, and was usually too wide."}, "notes": ["Whether the gap is direct is judged in the zone of the magnetic cell, which is twice as large as the crystal's primitive cell and folds its bands.", "That is with the moments along c, and is only an estimate, since a magnet's band edges may be other states in the two methods.", "The remaining notes are on the crystal's structure and ground state.", "r²SCAN+U+rVV10 can choose the wrong magnetic order, or give one to a crystal that really has none.", "With a U, an order of the d orbitals can distort a crystal far more than it really does."], "caution": "The crystal's structure or ground state is in some doubt; see the notes after the results.", "values": {"band_gap_eV": 2.13, "gap_type": "direct", "least_direct_gap_eV": 2.13, "band_gap_with_spin_orbit_eV": 2.1, "sizes_of_the_largest_moments_within_atomic_spheres_μB": {"Cr": 3.6}}, "structure": {"cell": {"a": 15.941, "b": 9.17, "c": 9.192, "beta": 125.2}, "sites": [["Tl", "2a", 0, 0, 0], ["Tl", "4f", 0.25, 0.25, 0.5], ["In", "2d", 0, 0.5, 0.5], ["In", "4e", 0.25, 0.25, 0], ["Cr", "2c", 0, 0, 0.5], ["Br", "4i", 0.2326, 0, 0.7351], ["Br", "4i", 0.2511, 0, 0.2493], ["Br", "8j", 0.0003, 0.2003, 0.6996]], "relaxed_in": "r²SCAN+U+rVV10 (U = 1 eV on Cr)", "starting_structure": "a calculated one from the Alexandria database"}, "ground_state": {"method": "r²SCAN+U+rVV10", "program": "dft", "energy_above_hull_meV_per_atom": 80, "band_gap_eV": 1.23, "band_gap_with_spin_orbit_eV": 1.2, "magnetic_order": "antiferromagnetic", "kind_of_order_is_decided_in_this_method": false}, "notes_on_the_results": {"notes": ["The gap with spin–orbit coupling is HSE06's, less the 0.03 eV that the coupling takes from the gap in r²SCAN+U+rVV10 on this structure.", "The remaining notes are on the crystal's structure and ground state.", "The crystal's relaxation began in space group R-3m with 15 atoms in the primitive cell, and didn't keep that symmetry.", "The magnetic order is undecided, since the lowest states are too close to rank with confidence. The spins lie 9.2 Å or more apart and hardly couple, so they would be paramagnetic at all but the lowest temperatures.", "The gap depends on the order: in r²SCAN+U+rVV10 and on the same k-points, another state, with a net moment of 4.0 μB per formula unit, has a gap that is 0.20 eV narrower."]}, "run_times": {"this_property": ["HSE06 single point with band energies (30 atoms, 4 k-points, bands at 4 k-points, spin-polarised): 2.5 min on 32 vCPUs (Intel Xeon)."]}}